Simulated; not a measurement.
{"formula": "Ag2InGaTe2Se2", "space_group": "C2", "property": "surface energy and band edges", "of": {"face": "(1 1 -1)", "terminations": ["Te, with Ga at 0.67 Å beneath it as cut", "Ag, with Se at 0.67 Å beneath it as cut"]}, "method": {"name": "r²SCAN+rVV10 on a slab, with HSE06 for the band edges that are marked so", "program": "dft", "known_error": "In our tests on ten faces, ionisation energies were on average 0.4 eV off in HSE06 and 0.8 in r²SCAN, and up to 1.1 and 1.7 too low (MgO), and seven faces' affinities 0.3 and 0.4 eV off on average, and up to 0.9 and 1.2; the surface energy is untested."}, "notes": ["The cut breaks 4.7 Ag–Te (2.76 to 2.77 Å), 2.4 Ag–Se (2.64 Å) and 2.4 Ga–Se (2.43 Å) bonds per nm², for the two new faces together.", "The slab's two sides differ, so its energy and stress are their means, and any pair of numbers is in the order of the terminations.", "The slab is bare and stoichiometric. A learned potential (PET-OMat) chose its cut and starting positions, from which r²SCAN+rVV10 relaxed it, with its middle held. A reconstruction may have been missed.", "The remaining notes are on the crystal's structure and ground state.", "r²SCAN+rVV10 puts Cu's and Ag's filled d levels too high, so such a compound's gap is typically 0.6 to 1.1 eV too narrow, and can close.", "With spin–orbit coupling a gap in r²SCAN+rVV10 is usually too narrow, so it needn't be nearer the real one than the gap without."], "caution": "Some of these results are doubtful; see the notes after them.", "values": {"mean_surface_energy_J_per_m2": 0.45, "ionisation_energy_eV": [5.45, 5.43], "electron_affinity_eV": [4.8, 4.78], "ionisation_energy_hse06_eV": [5.75, 5.71], "electron_affinity_hse06_eV": [4.6, 4.56], "mean_tensile_surface_stress_averaged_over_directions_N_per_m": 0.1, "outer_atoms_move_out_from_slab_middle_A": [{"Te": -0.07}, {"Ag": -1.05}]}, "structure": {"cell": {"a": 8.83, "b": 11.851, "c": 6.151, "beta": 134.28}, "sites": [["Ag", "2a", 0, 0, 0], ["Ag", "2b", 0, 0.7795, 0.5], ["In", "2a", 0, 0.5123, 0], ["Ga", "2b", 0, 0.2735, 0.5], ["Te", "4c", 0.2356, 0.1477, 0.4864], ["Se", "4c", 0.225, 0.3864, 0.9617]], "relaxed_in": "r²SCAN+rVV10", "starting_structure": "a calculated one from the Materials Project", "slab": {"atoms": 32, "thickness_A": 21.8, "surface_cell": {"a": 6.32, "b": 7.38, "gamma": 64.7}}}, "ground_state": {"method": "r²SCAN+rVV10", "program": "dft", "energy_above_hull_meV_per_atom": 24, "magnetic_order": "none"}, "notes_on_the_results": {"notes": ["Relaxing forms new Ag–Ag bonds of 2.89 Å.", "It moves Ag atoms by up to 1.2 Å, so the values are of a face that has rearranged, and may no longer end as it was cut.", "The values leave out spin–orbit coupling, which takes the crystal's gap from 0.65 to 0.51 eV, and can move both band edges.", "Another cut of this face gives 0.44 J/m², as the mean of its two sides."]}, "run_times": {"this_property": ["The learned potential PET-OMat, first guess at the structure, which DFT may not use (8 atoms): 6 s on 4 vCPUs (Intel Xeon).", "The learned potential PET-OMat, screening and relaxations of candidate slabs, 3 runs (at most 128 atoms): from 30 s (1 face) to 5.4 min (14 faces) on 16 vCPUs (AMD EPYC), summing to 7.0 min.", "r²SCAN+rVV10 single point, 12 runs: from 20 s (8 atoms, 128 k-points) to 5.8 min (32 atoms, 20 k-points, cell with vacuum) on 4 vCPUs, summing to 24 min.", "r²SCAN+rVV10 single point, 2 runs (32 atoms, 20 k-points, cell with vacuum): 43 to 49 s each on 16 vCPUs (AMD EPYC).", "r²SCAN+rVV10 relaxation in a fixed cell, 2 runs (24 atoms, cell with vacuum, 7 steps): 86 s (9 k-points) and 1.8 min (12 k-points) on 4 vCPUs.", "r²SCAN+rVV10 relaxation in a fixed cell, 2 runs (12 k-points, cell with vacuum): 5 s (24 atoms, 6 steps) and 6 s (32 atoms, 7 steps) on one H100 GPU.", "r²SCAN+rVV10 relaxation in a fixed cell, 2 runs (24 atoms, 12 k-points, cell with vacuum, 6 steps): 54 to 64 s each on 16 vCPUs.", "r²SCAN+rVV10 single point with band energies (32 atoms, 20 k-points, bands at 20 k-points, cell with vacuum): 55 s on 16 vCPUs (AMD EPYC).", "r²SCAN+rVV10 single point with band energies (8 atoms, 75 k-points, bands at 1 k-point): 7 s on 4 vCPUs (AMD EPYC 9R45).", "HSE06 single point with band energies (8 atoms, 75 k-points, bands at 3 k-points): 24 s on 16 vCPUs (AMD EPYC).", "r²SCAN+rVV10 single point, 9 runs (cell with vacuum): from 14 s (24 atoms, 9 k-points) to 89 s (40 atoms, 16 k-points) on 16 vCPUs, summing to 5.2 min.", "HSE06 single point, 5 runs (24 atoms, 9 k-points, cell with vacuum): 48 s to 3.5 min each on 16 vCPUs, summing to 8.8 min.", "r²SCAN+rVV10 relaxation in a fixed cell, 4 runs (cell with vacuum): from 36 s (32 atoms, 12 k-points, 5 steps) to 93 s (32 atoms, 12 k-points, 6 steps) on 16 vCPUs, summing to 4.5 min.", "r²SCAN+rVV10 single point with band energies, 4 runs (bands at 20 k-points, cell with vacuum): from 75 s (32 atoms, 20 k-points) to 2.4 min (40 atoms, 16 k-points) on 16 vCPUs, summing to 7.5 min.", "Together these used 12 vCPU-hours and 11 s of an H100.", "These runs were for 5 cuts of its faces together."]}}